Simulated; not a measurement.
{"formula": "Ba8In2P", "space_group": "C2/m", "property": "magnetic moments under pressure", "method": {"name": "r²SCAN, from cells of slightly less and more volume with the shape and atoms relaxed, at 0 K", "program": "dft", "known_error": "In our tests of r²SCAN on three strongly magnetic metals, the net moment's fall with pressure was within 12% of the measured one in two of them, but three times too small in YFe₂, and in 29 crystals whose d ln m/d ln V was 1 or more, another meta-GGA found no magnetic order in half, and typically differed by a factor of two in the rest."}, "caution": "The crystal's structure or ground state is in some doubt; see the notes after the results.", "structure": {"cell": {"a": 28.531, "b": 4.575, "c": 9.074, "beta": 86.08}, "sites": [["Ba", "4i", 0.1279, 0, 0.4667], ["Ba", "4i", 0.1118, 0, -0.0501], ["Ba", "4i", 0.2609, 0, 0.2246], ["Ba", "4i", 0.4897, 0, 0.7637], ["In", "4i", 0.3354, 0, 0.816], ["P", "2a", 0, 0, 0]], "relaxed_in": "r²SCAN", "starting_structure": "a calculated one from the Alexandria database"}, "values": {"log_moment_slope_with_log_volume": -0.21, "hydrostatic_bulk_modulus_GPa": 11.5}, "ground_state": {"method": "r²SCAN", "program": "dft", "energy_above_hull_meV_per_atom": 53, "magnetic_order": "antiferromagnetic"}, "notes_on_the_results": {"notes": ["With 2% less and more volume (steps of 0.02 in ln V), and the shape and atoms relaxed, in the same magnetic order, the pressure changes by +0.24 and −0.22 GPa, which is a bulk modulus of 11.5 GPa. Each 1% of volume changes a by 0.26%, b by 0.28% and c by 0.45%, and the angles too.", "The integral of the spin density's size, which is 0.36 μB per atom, changes by +0.40% when squeezed and by −0.43% when stretched, so d ln m/d ln V is −0.21.", "The remaining notes are on the crystal's structure and ground state.", "The crystal's relaxation moved far from the starting structure.", "DFT often gives a metal weak moments that the real one lacks, so this one's may not be real.", "In its magnetic order, a distortion shifts atoms by up to 0.05 Å, which is averaged out in the structure that is given."]}, "run_times": {"this_property": ["r²SCAN relaxation in a fixed cell, 11 runs (22 atoms, 90 k-points, spin-polarised): from 2.0 min (1 step) to 11 min (4 steps) on 16 vCPUs, summing to 72 min."]}}